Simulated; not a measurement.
{"formula": "KSbO3", "space_group": "Fd-3m", "property": "relaxed structure and formation energy", "method": {"name": "r²SCAN", "program": "dft", "known_error": "On oxides and halides in our tests, it missed measured formation enthalpies by 0.07 eV per atom and volumes by 1% on average. Its competing phases and elements may have used any of our builds. Put on one zero, their energies agreed within 0.13 meV per atom in nine of ten, but about one magnetic run in fifty ended in another state."}, "notes": ["A learned potential took the relaxation's first steps, and DFT finished it. No distortion of lower symmetry was looked for, except any that an order of spins or orbitals brings, so the crystal may be unstable against one.", "The values with spin–orbit coupling rest on a further run, with no atom moved. All the others leave it out.", "The hull is built from a list of measured and predicted phases of these elements, in the same method. Most of those were relaxed by a learned potential and then loosely by DFT, which in a few left the potential's cell as it was.", "The formation energy is relative to bcc K, rhombohedral Sb and O₂ molecules.", "A real form can lie above another if it is made at high pressure or temperature. DFT can also misrank two forms, as r²SCAN puts rutile above anatase, and hcp Co above bcc.", "The gap in r²SCAN is typically 20 to 30% too narrow, by our tests."], "values": {"formation_energy_eV_per_atom": -1.767, "energy_above_hull_meV_per_atom": 20, "cohesive_energy_eV_per_atom": 4.15, "band_gap_eV": 2.14, "gap_is_direct": false, "least_direct_gap_eV": 2.46, "density_g_per_cm3": 4.81, "volume_Å3_per_atom": 14.43, "magnetic_order": "none", "formation_energy_with_spin_orbit_eV_per_atom": -1.758, "band_gap_with_spin_orbit_eV": 2.15, "least_direct_gap_with_spin_orbit_eV": 2.46, "dimensions_of_bonding": 3, "is_polar": false, "nearest_neighbours_Å": {"Sb–O": 1.99, "K–O": 2.65}, "neighbours": {"K": "6 O at 2.65 Å", "Sb": "6 O at 1.99 Å [SbO₆ octahedron]", "O": "2 Sb at 1.99 Å (137° apart) and 2 K at 2.65 Å"}, "shortest_distances_of_other_pairs_Å": {"K–K": 3.71, "K–Sb": 3.71, "Sb–Sb": 3.71}, "lowest_mixture_of_other_formulas": [{"formula": "K3Sb5O14", "space_group": "Pba2", "share_of_atoms": 0.733, "formation_energy_eV_per_atom": -1.687}, {"formula": "K3SbO4", "space_group": "P-1", "share_of_atoms": 0.267, "formation_energy_eV_per_atom": -1.741, "structure_is_by_analogy": true}], "energy_above_that_mixture_meV_per_atom": -65}, "measured": ["Measured on KSbO3 (R-3): volume 15.11 Å³/atom (diffraction)."], "structure": {"origin_choice": 2, "cell": {"a": 10.491}, "sites": [["K", "16c", 0, 0, 0], ["Sb", "16d", 0.5, 0.5, 0.5], ["O", "48f", 0.4305, 0.125, 0.125]], "relaxed_in": "r²SCAN", "before_relaxation": {"source": "a calculated one from the Materials Project", "space_group": "Fd-3m", "origin_choice": 2, "cell": {"a": 10.629}, "sites": [["K", "16c", 0, 0, 0], ["Sb", "16d", 0.5, 0.5, 0.5], ["O", "48f", 0.4292, 0.125, 0.125]]}}, "notes_on_the_results": {"notes": ["Through its 6 O, Sb shares corners with 6 Sb (Sb–O–Sb 137°). That count leaves out K.", "The crystal lies 20 meV per atom above another structure of this formula, a measured one (COD 1011292) in space group Pn-3. That structure has a formation energy of −1.786 eV per atom and 14.8 Å³ per atom, and is listed with 60 atoms in its primitive cell. On its own mesh of k-points, that structure's gap is 2.8 eV in r²SCAN.", "The relaxed crystal is itself among the listed phases, one from the Materials Project, and the Materials Project or the COD lists a sample in its space group.", "No moments survive from a start with parallel spins.", "The band gap is indirect, from a point near k = (0.67, 0.67, 0) to Γ. The least direct gap lies at Γ. Here k is in the reciprocal axes of the conventional cell."]}, "run_times": {"relaxation_and_ground_state": ["r²SCAN single point, 3 runs (20 atoms): from 6 s (3×3×3 k-mesh) to 11 s (5×5×5 k-mesh) on 4 vCPUs (AMD EPYC), summing to 28 s.", "r²SCAN relaxation (20 atoms, 3×3×3 k-mesh, 4 steps): 12 s on 4 vCPUs (AMD EPYC).", "r²SCAN single point with band energies, 2 runs (20 atoms, 3×3×3 k-mesh): 8 s (bands at 9 k-points) and 10 s (bands at 21 k-points) on 4 vCPUs (AMD EPYC).", "r²SCAN+SOC single point with band energies (20 atoms, 3×3×3 k-mesh, bands at 6 k-points): 8 s on 16 vCPUs (AMD EPYC).", "Together these used 6.0 vCPU-minutes."]}}